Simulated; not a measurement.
{"formula": "Eu2SBr2", "space_group": "R-3m", "property": "effective masses", "method": {"name": "r²SCAN+rVV10 without spin–orbit coupling or phonons, as the bare bands' conductivity masses, averaged over each edge's carriers at 300 K", "program": "The DFT code and BoltzTraP2 26.3.1", "known_error": "We have no test on magnets or on bands as narrow as its holes', whose masses depend strongly on the functional, and whose real carriers often hop as small polarons."}, "notes": ["A carrier's mass is the harmonic mean over directions.", "The distance to the next band is the least at one k-point, among the states within 0.1 eV of the edge.", "A density-of-states mass is that of one band with both spins which would hold as many carriers.", "Spin–orbit coupling on its heavy atoms can change the masses markedly.", "The moments are held in their order, which a real crystal may have lost at 300 K. Another order, even of nearly the same energy, can halve or double a heavy mass.", "Values are capped at 50 mₑ. A heavier mass is only rough, and the interpolation's noise can make it far too light.", "r²SCAN+rVV10 puts europium's filled 4f states too high, so the holes here may be theirs where a real crystal's aren't.", "Coordinates of k are in the reciprocal axes of the conventional cell.", "The remaining notes are on the crystal's structure and ground state.", "r²SCAN can make the volume of a compound of divalent Eu 5% too small.", "r²SCAN puts europium's filled 4f states too high, so the real gap may be much wider than r²SCAN's.", "r²SCAN+rVV10 can choose the wrong magnetic order, or give one to a crystal that really has none."], "caution": "Some of these results are doubtful; see the notes after them.", "structure": {"cell": {"a": 4.256, "c": 29.245}, "sites": [["Eu", "6c", 0, 0, 0.3898], ["S", "3a", 0, 0, 0], ["Br", "6c", 0, 0, 0.219]], "relaxed_in": "r²SCAN+rVV10", "starting_structure": "a calculated one from the Alexandria database"}, "values": {"electron_mass_mₑ": 0.64, "electron_masses_by_direction_mₑ": {"in the ab plane": 0.43, "along c": 27}, "electron_density_of_states_mass_mₑ": 1.7, "effective_density_of_conduction_states_at_300_K_per_cm3": 5.7e+19, "conduction_bottom_at": "zone-boundary point k = (0, 0.5, 1)", "distance_to_the_next_conduction_band_of_its_spin_eV": 1.86, "distance_to_the_conduction_bottom_of_the_other_spin_eV": 0.49, "hole_mass_mₑ": 7.0, "hole_masses_by_direction_mₑ": {"in the ab plane": 4.9, "along c": "over 50"}, "hole_density_of_states_mass_mₑ": 7.0, "effective_density_of_valence_states_at_300_K_per_cm3": 4.6e+20, "valence_top_at": "Γ", "distance_to_the_next_valence_band_of_its_spin_eV": 0.0, "distance_to_the_valence_top_of_the_other_spin_eV": "over 3"}, "ground_state": {"method": "r²SCAN+rVV10", "program": "dft", "energy_above_hull_meV_per_atom": 57, "magnetic_order": "ferromagnetic", "kind_of_order_is_decided_in_this_method": false}, "notes_on_the_results": {"notes": ["Holes, whose edge lies at Γ: 4.89 mₑ in the ab plane and 60 along c, with a harmonic mean of 7.04. Their density-of-states mass, that of one band with both spins which would hold as many carriers as all their valleys do, is 6.97 mₑ. Three bands of one spin meet at the edge, to within 5 meV. The other spin's edge lies about 3.22 eV lower.", "The gap of these bands, 0.18 eV, is well under HSE06's, 1.76, so their edges may be other states than the real ones, or have other shapes.", "The remaining notes are on the crystal's structure and ground state.", "The magnetic order is undecided, since the lowest states are too close to rank with confidence."]}, "run_times": {"this_property": ["r²SCAN+rVV10 single point with band energies, 5 runs (5 atoms, 338 k-points, spin-polarised): from 14 s (bands at 49 k-points) to 28 s (bands at 252 k-points) on 16 vCPUs (Intel Xeon), summing to 1.8 min.", "BoltzTraP2, band interpolation and Boltzmann transport (5 atoms, 16 bands, 449 irreducible k-points): 13 s on 4 vCPUs (AMD EPYC).", "Together these used 30 vCPU-minutes."]}}